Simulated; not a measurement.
{"formula": "Sr6AuAs2N", "space_group": "P2_1/c", "property": "Mössbauer parameters", "of": {"nucleus": "197Au"}, "method": {"name": "r²SCAN+rVV10", "program": "dft", "known_error": "Those of linear gold(I) were 11 to 38% too small, and those of square-planar gold(III) up to 1.9 mm/s off, most of all where the measured one is near zero."}, "notes": ["Spin–orbit coupling is left out, which can move the gradients at and beside Au. In our tests it moved some heavy elements' by next to nothing, and Bi's in Bi₂Se₃ by over half.", "The line was fitted to shifts from −1.47 to +2.45 mm/s, so one outside that range may be further off."], "caution": "The crystal's structure or ground state is in some doubt; see the notes after the results.", "structure": {"cell": {"a": 7.261, "b": 7.983, "c": 12.249, "beta": 121.87}, "sites": [["Sr", "4e", 0.1425, 0.167, 0.4393], ["Sr", "4e", 0.2759, 0.7122, 0.4271], ["Sr", "4e", 0.4206, 0.0547, 0.2729], ["Au", "2a", 0, 0, 0], ["As", "4e", 0.1925, 0.1005, 0.7387], ["N", "2d", 0.5, 0, 0.5]], "relaxed_in": "r²SCAN+rVV10", "starting_structure": "a calculated one from the Alexandria database"}, "values": {"sites": {"Au": {"isomer_shift_mm_per_s": null, "quadrupole_splitting_mm_per_s": -5.17, "Vzz_1e21_V_per_m2": -48.5, "asymmetry": 0.17, "Vzz_axis": "at 74° to its shortest bond (to Sr)"}}}, "ground_state": {"method": "r²SCAN+rVV10", "program": "dft", "energy_above_hull_meV_per_atom": 101, "magnetic_order": "none"}, "notes_on_the_results": {"notes": ["The parameters are for atoms at rest. Velocities are for the γ ray of 77.3 keV. The splitting has the sign of eQVzz, for the ground level's tabulated quadrupole moment Q of +547 mb (Stone, IAEA, INDC(NDS)-0833, 2021).", "At Au the isomer shift comes out as +8.68 mm/s.", "By Löwdin's projections in the DFT code, Au's d orbitals hold 9.70 electrons, and dxy + dx²−y² − (dxz + dyz)/2 − dz² is +0.02, with z along the axis of Vzz. These counts move charge from anions to cations, so they compare only between sites with like neighbours, and to about 0.03 electron. A positive imbalance makes Vzz more positive, but uneven p orbitals, which aren't counted, often outweigh it.", "The isomer shift is against a source in Pt, from the density at the nucleus by a straight line that is fitted to the measured shifts of 12 sites. It misses those by nearly a fifth of their range, so the shift isn't given as a value.", "The remaining notes are on the crystal's structure and ground state.", "The ground state's bands, in r²SCAN+rVV10, touch or overlap only slightly, and that functional can close a real gap.", "Spin–orbit coupling takes the ground state's density of states at the Fermi level from 0.13 to 0.10 per eV per atom."]}, "run_times": {"this_property": ["r²SCAN+rVV10 single point with electric field gradients (20 atoms, 324 k-points): 2.1 min on 16 vCPUs (Intel Xeon).", "r²SCAN+rVV10 single point with electric field gradients on a coarser k-mesh as a check (20 atoms, 168 k-points): 4.0 min on 4 vCPUs (Intel Xeon).", "r²SCAN+rVV10 single point (20 atoms, 168 k-points): 85 s on 16 vCPUs (Intel Xeon).", "Together these used 72 vCPU-minutes."]}}